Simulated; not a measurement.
{"formula": "HfRuGe", "space_group": "P-62m", "property": "electric field gradients and quadrupole couplings", "method": {"name": "r²SCAN", "program": "dft", "known_error": "In our tests on 74 crystals, 83 quadrupole couplings of various elements lay typically 10% from the measured ones, and within 25% four times in five, though small ones can be far off."}, "notes": ["The gradients are for atoms at rest. Vzz is the tensor's principal value of largest size. A coupling is the size of eQVzz/h, for the isotope's tabulated quadrupole moment Q (Stone, IAEA, INDC(NDS)-0833, 2021). A site's number counts its element's sites in the structure's order.", "Spin–orbit coupling is left out, which can move the gradients at and beside Hf. In our tests it moved some heavy elements' by next to nothing, and Bi's in Bi₂Se₃ by over half.", "The remaining notes are on the crystal's structure and ground state.", "A real form can lie above another if it is made at high pressure or temperature. DFT can also misrank two forms, as r²SCAN puts rutile above anatase, and hcp Co above bcc."], "caution": "Some of these results are doubtful; see the notes after them.", "values": {"sites": {"Hf": {"Vzz_1e21_V_per_m2": -7.47, "asymmetry": 0.27, "isotope": "177Hf", "quadrupole_coupling_size_MHz": 609, "highest_NQR_line_MHz": 129}, "Ru": {"Vzz_1e21_V_per_m2": 2.28, "asymmetry": 0.18, "isotope": "101Ru", "quadrupole_coupling_size_MHz": 25.3, "highest_NQR_line_MHz": 7.54}, "Ge1": {"Vzz_1e21_V_per_m2": -5.26, "asymmetry": 0.0, "Vzz_axis": "along c", "isotope": "73Ge", "quadrupole_coupling_size_MHz": 24.9, "highest_NQR_line_MHz": 4.16}, "Ge2": {"Vzz_1e21_V_per_m2": -1.36, "asymmetry": 0.0, "Vzz_axis": "along c", "isotope": "73Ge", "quadrupole_coupling_size_MHz": 6.45, "highest_NQR_line_MHz": 1.08}}}, "structure": {"cell": {"a": 6.712, "c": 3.735}, "sites": [["Hf", "3f", 0.4143, 0, 0], ["Ru", "3g", 0.7539, 0, 0.5], ["Ge", "1a", 0, 0, 0], ["Ge", "2d", "1/3", "2/3", 0.5]], "relaxed_in": "r²SCAN", "starting_structure": "a calculated one from the Materials Project"}, "ground_state": {"method": "r²SCAN", "program": "dft", "energy_above_hull_meV_per_atom": 20, "magnetic_order": "none"}, "notes_on_the_results": {"notes": ["By Löwdin's projections, Ge1's p orbital along the axis of Vzz holds 0.99 electrons, and the two across it 1.00 each on average; Ge2's p orbital along the axis of Vzz holds 1.08 electrons, and the two across it 1.07 each on average. These counts move charge from anions to cations, so they compare only between sites with like neighbours, and to about 0.03 electron. In our tests an imbalance of under 0.2 electron followed the gradient poorly.", "At Hf and Ru, a coarser mesh of k-points may change the gradient by up to a quarter, or by 0.04 × 10²¹ V/m² where it is small.", "The remaining notes are on the crystal's structure and ground state.", "The crystal lies 20 meV per atom above another structure of this formula, one built by analogy with a form of ZrRuGe, in space group Ima2."]}, "run_times": {"this_property": ["r²SCAN single point with electric field gradients (9 atoms, 3,168 k-points): 20 s on 16 vCPUs (AMD EPYC).", "r²SCAN single point with electric field gradients (9 atoms, 1,700 k-points): 31 s on 4 vCPUs (AMD EPYC).", "r²SCAN single point (9 atoms, 832 k-points): 25 s on 4 vCPUs (AMD EPYC).", "Together these used 9.1 vCPU-minutes."]}}